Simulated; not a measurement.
{"formula": "KLaTeS", "space_group": "R3m", "property": "spin–orbit splittings at the band edges", "method": {"name": "r²SCAN with spin–orbit coupling", "program": "dft", "known_error": "In our tests on 11 semiconductors with no atom heavier than tellurium, r²SCAN's split-off energies were typically 5% under the measured ones (in Carrier and Wei, arXiv:cond-mat/0403409), while its gaps are usually too narrow, and its spin splittings have had only one test against measurement (Sakano et al., arXiv:1205.3005)."}, "notes": ["The bands, and so the gap, were made self-consistent with spin–orbit coupling, with no atom moved.", "Coordinates of k are in the reciprocal axes of the conventional cell.", "The remaining notes are on the crystal's structure and ground state.", "The gap in r²SCAN+rVV10 is typically 20 to 30% too narrow, by our tests.", "With spin–orbit coupling a gap in r²SCAN+rVV10 is usually too narrow, so it needn't be nearer the real one than the gap without."], "caution": "Some of these results are doubtful; see the notes after them.", "values": {"r²SCAN_gap_without_the_coupling_eV": 2.01, "r²SCAN_gap_with_the_coupling_eV": 1.8, "valence_top_at": "Γ", "conduction_bottom_at": "zone-boundary point k = (0, 0.5, 1)", "valence_spin_splitting_meV": 0, "valence_spin_splitting_coefficient_α_eV_Å": "under 0.05", "conduction_spin_splitting_meV": 0, "conduction_spin_splitting_coefficient_α_eV_Å": 0.08}, "structure": {"cell": {"a": 4.459, "c": 23.127}, "sites": [["K", "3a", 0, 0, 0], ["La", "3a", 0, 0, 0.4846], ["Te", "3a", 0, 0, 0.2344], ["S", "3a", 0, 0, 0.7572]], "relaxed_in": "r²SCAN+rVV10", "starting_structure": "a calculated one from the Alexandria database"}, "ground_state": {"method": "r²SCAN+rVV10", "program": "dft", "energy_above_hull_meV_per_atom": 27, "magnetic_order": "none"}, "notes_on_the_results": {"notes": ["Without the coupling, the valence edge at Γ has three levels within 669 meV. With it, the second pair of levels there lies 331 meV lower than the first, and the third 1.02 eV lower. The closest fit to one threefold level has a split-off energy of 608 meV. That doesn't count as a value, since levels so far apart may be unrelated, and fit by chance.", "Without the coupling, the conduction edge isn't a threefold level that lies clear of the other bands, so it gets no split-off energy.", "Spins at the valence edge: the band's two branches lie within 1 meV of each other. Near Γ they have no splitting that is linear in k, or one with a coefficient under 0.05 eV Å.", "Spins at the conduction edge: the band's two branches lie within 1 meV of each other. Near the zone-boundary point k = (0, 0.5, 1) they part by 2αk, with a linear coefficient α of 0.08 eV Å along [1 0 0], under 0.05 roughly along [1 2 0], and next to nothing at right angles to both. The spins keep mostly to one axis, along [1 2 0]. Their component along it makes up 90% of their squared length, with each direction of k weighted by its splitting squared. The points that are equivalent to it, or nearly, have other axes, and over them all the share is 50%. Rashba's pattern makes up 20% of the spins' squared length, with the same weights."]}, "run_times": {"this_property": ["r²SCAN single point, 2 runs (4 atoms): 5 s (75 k-points) and 8 s (338 k-points) on 4 vCPUs (Intel Xeon).", "r²SCAN single point with band energies, 2 runs (4 atoms, 75 k-points): 7 s (bands at 8 k-points) and 9 s (bands at 51 k-points) on 4 vCPUs (Intel Xeon).", "r²SCAN+SOC single point with band energies (4 atoms, 75 k-points, with a search for the band edges over many further k-points): 13 s on 16 vCPUs (Intel Xeon).", "Together these used 5.4 vCPU-minutes."]}}